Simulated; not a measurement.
{"formula": "Ag2HgSnTe2Se2", "space_group": "C2", "property": "point defect", "of": {"defect": "Te vacancy"}, "method": {"name": "HSE06 supercell at one k-point, with the atoms held where r²SCAN+rVV10 left them after a search in PBEsol, and corrected for its size", "program": "VASP 6.6.1, with our DFT code for the band gap and the permittivities, and pydefect 0.10.1 for the correction", "known_error": "Seven anion vacancies' levels were 0.5 eV from measured ones on average."}, "notes": ["The remaining notes are on the crystal's structure and ground state.", "r²SCAN+rVV10 puts Cu's and Ag's filled d levels too high, so such a compound's gap is typically 0.6 to 1.1 eV too narrow, and can close.", "With spin–orbit coupling a gap in r²SCAN+rVV10 is usually too narrow, so it needn't be nearer the real one than the gap without."], "caution": "Some of these results are doubtful; see the notes after them.", "structure": {"cell": {"a": 13.912, "b": 6.209, "c": 6.188, "beta": 115.49}, "sites": [["Ag", "4c", 0.248, 0, 0.2865], ["Hg", "2a", 0, 0.5561, 0], ["Sn", "2b", 0, 0.0571, 0.5], ["Te", "4c", 0.1367, 0.7865, 0.861], ["Se", "4c", 0.1193, 0.2726, 0.3583]], "relaxed_in": "r²SCAN+rVV10", "starting_structure": "a calculated one from the Open Quantum Materials Database"}, "values": {"host_band_gap_eV": 0.45, "stable_charges": [0], "further_charges_may_be_stable": true, "transition_levels": []}, "ground_state": {"method": "r²SCAN+rVV10", "program": "our DFT code", "energy_above_hull_meV_per_atom": 39, "magnetic_order": "none"}, "notes_on_the_results": {"notes": ["Charges from +2 to 0 were calculated, in a supercell of 48 atoms whose images lie 11.7 Å apart. There, at one mean-value k-point, away from Γ, VASP relaxed six defect structures with PBEsol, and then, with r²SCAN+rVV10, the best at each charge that the defect held. A relaxation stops, often at its first step in the second functional, once it is predicted to gain under 4 meV more in the first or 8 meV in the second, and that gain is counted. One that runs out of steps may have up to 50 meV left. The size correction (after Kumagai and Oba) uses a static permittivity taken as 14.1 to 17.1 by axis. In our DFT code's perturbation theory with r²SCAN a polar vibration is too near zero in frequency to fix the permittivity, and that vibration is taken as real and very soft. That functional gives this crystal a direct gap of only 0.13 eV, so the permittivity is a rough one, from a coarse k-mesh that avoids the points of high symmetry.", "VASP then ran HSE06 on one of the defect's structures and on the perfect cell, with the atoms held. Those are the states that were stable in r²SCAN or might become so, and the hybrid hasn't tested any other charge. The valence-band top is the perfect cell's highest level, moved by r²SCAN's step from its k-point to the true top, and the gap of 0.5 eV is HSE06's by our DFT code. Spin–orbit coupling is left out, and may narrow that gap by up to a few tenths of an eV.", "The defect is neutral at every Fermi level, with no level found in the gap. No positive state was found to be stable in the gap. No negative state was found to be stable in the gap.", "Counting from the valence-band top, the study from r²SCAN+rVV10's energies, in the same gap, has no level in the gap.", "At a charge of 0, its 2 nearest Ag (at first 2.75 to 2.80 Å away) move by 0.2 to 0.8 Å outwards, its nearest Hg (at first 2.79 Å away) moves about 0.8 Å outwards, and its nearest Sn (at first 2.79 Å away) moves about 0.7 Å inwards.", "No run was made at a negative charge, since the search stops where PBEsol shows no level of the defect's own for more electrons, so such a state isn't ruled out.", "The remaining notes are on the crystal's structure and ground state.", "The crystal's relaxation moved far from the starting structure."]}, "run_times": {"this_property": ["Our DFT code, r²SCAN single point, 2 runs (8 atoms): 8 s (36 k-points) and 21 s (144 k-points) on 4 vCPUs (AMD EPYC).", "Our DFT code, r²SCAN single point with band energies (8 atoms, 96 k-points, bands at 141 k-points): 19 s on 16 vCPUs (AMD EPYC).", "Our DFT code, r²SCAN single point with band energies, 2 runs (8 atoms, 96 k-points, bands at 5 k-points): 23 to 25 s each on 4 vCPUs (AMD EPYC).", "Our DFT code, HSE06 single point with band energies, 2 runs (8 atoms, 60 k-points): 96 s (bands at 1 k-point) and 2.5 min (bands at 5 k-points) on 16 vCPUs.", "Our DFT code, HSE06 single point (8 atoms, 60 k-points): 2.1 min on 16 vCPUs (AMD EPYC).", "Our DFT code, r²SCAN single point with band energies (8 atoms, 75 k-points, bands at 4 k-points): 12 s on 4 vCPUs (AMD EPYC 9R45).", "Our DFT code, r²SCAN DFPT permittivity and Born charges with their ground state (8 atoms, 32 k-points): 10 min on 4 vCPUs (Intel Xeon 6975P-C).", "Our DFT code, r²SCAN DFPT Γ-point phonons with their ground state (8 atoms, 32 k-points): 97 s on 4 vCPUs (Intel Xeon 6975P-C).", "pydefect, finite-size charge corrections, 3 runs: 2 s each on 4 vCPUs, summing to 6 s.", "Its runs, timed or not, include those on the perfect crystal, and the semilocal search for the defect's structures."]}}